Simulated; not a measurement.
{"formula": "In2Si2O7", "space_group": "C2/m", "property": "point defect", "of": {"defect": "F on O's site", "site": ["O", "4i", 0.3897, 0, 0.7171]}, "method": {"name": "r²SCAN supercell at one k-point, searched from several starting structures in PBEsol, corrected for its size, and set against HSE06's band edges", "program": "VASP 6.6.1, with our DFT code for the band edges and the permittivity, and pydefect 0.10.1 for the correction", "known_error": "Twenty donors' levels were 0.15 eV from measured ones on average, but the seven deeper than 0.1 eV were 0.4 off and the worst 1.4; formation energies were 0.5 eV off for Schottky and Frenkel pairs, nearly all in halides, and a like calculation of neutral oxygen vacancies was 0.8 eV off."}, "notes": ["The remaining notes are on the crystal's structure and ground state.", "The gap in r²SCAN is typically 20 to 30% too narrow, by our tests."], "caution": "Some of these results are doubtful; see the notes after them.", "values": {"host_band_gap_eV": 4.71, "stable_charges": [1, 0], "further_charges_may_be_stable": true, "transition_levels": [{"charges": "+1/0", "above_valence_band_eV": null, "below_conduction_band_eV": null}], "formation_energy_with_fermi_level_at_valence_band_top_eV": {"+1": -2.75, "0": null, "-1": 7.28}, "formation_energy_with_fermi_level_in_mid_gap_eV": -0.39, "growth_for_these_energies": {"favours_the_defect": "most", "chemical_potentials_from_elements_at_0_K_eV": {"F": -3.75, "O": -3.16}, "in_equilibrium_with": ["elemental In", "solid SiO₂ from the Materials Project", "solid InF₂ from Alexandria"]}, "unpaired_electrons": {"+1": 0, "0": 1}}, "structure": {"cell": {"a": 6.65, "b": 8.634, "c": 4.711, "beta": 102.82}, "sites": [["In", "4g", 0, 0.3078, 0], ["Si", "4i", 0.2201, 0, 0.4101], ["O", "2c", 0, 0, 0.5], ["O", "4i", 0.3897, 0, 0.7171], ["O", "8j", 0.2348, 0.1557, 0.2186]], "relaxed_in": "r²SCAN", "starting_structure": "a measured one from the Crystallography Open Database"}, "ground_state": {"method": "r²SCAN", "program": "our DFT code", "energy_above_hull_meV_per_atom": 0, "magnetic_order": "none"}, "notes_on_the_results": {"notes": ["Charges from +1 to −1 were calculated, in a supercell of 88 atoms whose images lie 10.3 Å apart. There, at one mean-value k-point, away from Γ, VASP relaxed ten defect structures with PBEsol, and then, with r²SCAN, the best at each charge that the defect held. A relaxation stops, often at its first step in the second functional, once it is predicted to gain under 4 meV more in the first or 8 meV in the second, and that gain is counted. One that runs out of steps may have up to 50 meV left. The size correction (after Kumagai and Oba) uses a static permittivity of 7.6 to 10.3 by axis. Of three sites it is on the one that is lowest at a charge of +1, by 0.06 and 0.47 eV in PBEsol. Its other charges were started only there, and on another site its levels may differ.", "Aligned by the mean electrostatic potential, HSE06's valence-band top lies 0.79 eV below r²SCAN's, and its conduction-band bottom 0.29 eV above r²SCAN's, whose gap is 3.64 eV with the supercell's settings. Unless it is said below, a deep level stays put while those edges move, so its depth changes by that edge's shift.", "It isn't known whether the defect can turn negative.", "At a charge of +1, it has 1 Si at 1.68 Å, where O had 1 Si at 1.62 Å and 2 In at 2.15 Å (of which 2 In are now 2.38 Å away). At a charge of 0 the defect has the localised electron. 45% of its orbital is on one In, with 17% in all on two O nearby. The In's 5 bonds to O, of 2.06 to 2.24 Å, lengthen by between 0.09 and 0.17 Å, and its bond to F, of 2.38 Å, lengthens by 0.12 Å.", "The following capture's numbers are only for information, and aren't settled, since the energy of one of its two charges isn't. At a charge of 0 the defect can capture a hole from the valence-band top, which frees 4.40 eV. The atoms then move, by 2.3 amu^½ Å in mass-weighted distance, and give 1.05 eV to phonons, so the emission peaks at 3.34 eV. Of that relaxation, 0.34 eV is the correction for the cell's size, mostly for the ions' polarisation beyond it. The motion and its forces are only those within the cell. By the forces that set off that motion, the phonons' mean energy is 65 meV, and so the Huang–Rhys factor is 16. That makes the band 0.62 eV wide at half its height in the cold, and 0.67 eV at 300 K. The two states' parabolas cross 2.7 eV up, which is the classical barrier to capture without light. Any error in HSE06's gap passes into these energies.", "At a charge of −1 the extra electrons spread widely from each of the search's usual starting structures that settled in PBEsol, whose conduction band lies too low. So three distorted starting structures were relaxed again at a k-point where that band lies 0.85 eV higher. The lowest structure that kept those electrons localised was relaxed in r²SCAN at the usual k-point, and kept them there too.", "At a charge of 0 the electron is loosely trapped. In our tests such ones came out up to 1.1 eV deeper than in HSE06, so that charge's energy and levels aren't settled.", "These numbers aren't settled, and are only for information. With the Fermi level at the valence-band top, the formation energy came out at 1.65 eV at a charge of 0. A localised carrier's energy is from an orbital of the distorted cell without it, and moves with its band edge from r²SCAN to HSE06. Counted from the valence-band top, the runs put the level (+1/0) at 4.40 eV.", "F₂ and O₂ are taken as no richer than at 1000 K and 1 bar, and all else is at 0 K. With the Fermi level less than 2.75 eV above the valence-band top its energy is below zero, so it would form until it had pushed the Fermi level back.", "Only the nearest neighbours are listed, so longer bonds may be left out. HSE06 often makes so wide a gap too narrow, by a few tenths of an eV or, in the widest, by over 2 eV, so levels may lie further from one edge or both than is given, and one just inside the true gap may be missed. The edges' error also passes into the formation energies of charged states, and of those with a shallow or localised carrier."]}, "run_times": {"this_property": ["Our DFT code, r²SCAN single point (11 atoms, 80 k-points): 7 s on 4 vCPUs (AMD EPYC).", "Our DFT code, HSE06 single point with band energies (11 atoms, 48 k-points, bands at 3 k-points): 27 s on 16 vCPUs (AMD EPYC).", "Our DFT code, r²SCAN single point with band energies (11 atoms, 144 k-points, bands at 4 k-points): 11 s on 4 vCPUs (AMD EPYC).", "Our DFT code, r²SCAN DFPT Γ-point phonons, permittivity and Born charges with their ground state (11 atoms, 80 k-points, further k-points of its own for the field's response): 21 s on 16 vCPUs (AMD EPYC).", "pydefect, finite-size charge corrections, 13 runs: 2 to 3 s each on 4 vCPUs, summing to 33 s.", "Its runs, timed or not, include those on the perfect crystal, and any on an element, but not those behind its hull of competing phases."]}}